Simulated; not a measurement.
{"formula": "AgV2F12", "space_group": "P-1", "property": "electric field gradients and quadrupole couplings", "method": {"name": "r²SCAN+rVV10", "program": "dft", "known_error": "In our tests on 74 crystals, none a known magnet or with a U, 83 quadrupole couplings lay typically 10% from the measured ones, but small ones can be far off, and in four salts with nearly degenerate d orbitals Fe's Mössbauer splittings were mostly 1.6 to 3 times too large."}, "notes": ["The gradients are for atoms at rest. Vzz is the tensor's principal value of largest size. A coupling is the size of eQVzz/h, for the isotope's tabulated quadrupole moment Q (Stone, IAEA, INDC(NDS)-0833, 2021). A site's number counts its element's sites in the structure's order.", "The gradients are those of the magnetic state, whose order, uneven filling of the orbitals or slight distortion can give a site a gradient or an asymmetry that the structure's symmetry forbids. Where it makes a site's atoms differ, the largest is given. An NQR line leaves out the hyperfine field of that order, which would split it.", "The remaining notes are on the crystal's structure and ground state.", "Without a U, the gap in r²SCAN+rVV10 of a compound with moments on an open d shell can be several times too narrow.", "r²SCAN+rVV10 can choose the wrong magnetic order, or give one to a crystal that really has none."], "caution": "The crystal's structure or ground state is in some doubt; see the notes after the results.", "structure": {"cell": {"a": 4.873, "b": 5.241, "c": 8.583, "alpha": 75.7, "beta": 87.54, "gamma": 64.85}, "sites": [["Ag", "1a", 0, 0, 0], ["V", "2i", 0.2379, 0.5244, 0.7252], ["F", "2i", 0.1464, 0.2603, 0.2699], ["F", "2i", 0.1914, 0.2914, 0.6307], ["F", "2i", 0.213, 0.2792, 0.9258], ["F", "2i", 0.2841, 0.7528, 0.5564], ["F", "2i", 0.2956, 0.7362, 0.8612], ["F", "2i", 0.3637, 0.6854, 0.2349]], "relaxed_in": "r²SCAN+rVV10", "starting_structure": "a guess, made by putting other elements into another crystal's structure, and relaxing or resizing it with learned potentials"}, "values": {"sites": {"Ag": {"Vzz_1e21_V_per_m2": -20.0, "asymmetry": 0.1}, "V": {"Vzz_1e21_V_per_m2": -3.91, "asymmetry": 0.28, "Vzz_axis": "towards a neighbouring F", "isotope": "51V", "quadrupole_coupling_size_MHz": 4.91, "highest_NQR_line_MHz": 1.04}, "F1": {"Vzz_1e21_V_per_m2": 6.48, "asymmetry": 0.1}, "F2": {"Vzz_1e21_V_per_m2": 6.51, "asymmetry": 0.07}, "F3": {"Vzz_1e21_V_per_m2": 13.1, "asymmetry": 0.38}, "F4": {"Vzz_1e21_V_per_m2": 6.06, "asymmetry": 0.33}, "F5": {"Vzz_1e21_V_per_m2": 12.1, "asymmetry": 0.36}, "F6": {"Vzz_1e21_V_per_m2": 7.5, "asymmetry": 0.15}}}, "ground_state": {"method": "r²SCAN+rVV10", "program": "dft", "energy_above_hull_meV_per_atom": 0, "magnetic_order": "ferromagnetic", "kind_of_order_is_decided_in_this_method": false}, "notes_on_the_results": {"notes": ["By Löwdin's projections, V's d orbitals hold 2.91 electrons, and dxy + dx²−y² − (dxz + dyz)/2 − dz² is −0.04, with z along the axis of Vzz. These counts move charge from anions to cations, so they compare only between sites with like neighbours, and to about 0.03 electron. A positive imbalance makes Vzz more positive, but uneven p orbitals, which aren't counted, often outweigh it.", "The remaining notes are on the crystal's structure and ground state.", "The magnetic order is undecided, since the lowest states are too close to rank with confidence."]}, "run_times": {"this_property": ["r²SCAN+rVV10 single point with electric field gradients (15 atoms, 216 k-points, spin-polarised): 41 s on 16 vCPUs (AMD EPYC).", "r²SCAN+rVV10 single point (15 atoms, 216 k-points, spin-polarised): 51 s on 16 vCPUs (AMD EPYC).", "Together these used 25 vCPU-minutes."]}}